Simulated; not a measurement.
{"formula": "Ca3Al2N4", "space_group": "P2_1/c", "property": "electronic permittivity and Born charges", "method": {"name": "HSE06 perturbation theory, with the ions held, on the structure from r²SCAN", "program": "dft", "known_error": "In our tests of HSE06 on 19 crystals without moments, the electronic permittivity was typically 2% from the measured one, and at worst 35% too low."}, "notes": ["The indices and the reflectance, at normal incidence, hold well below the gap and above the vibrations, and the polarisability is by Clausius and Mossotti's relation. A single permittivity is a mean over directions, and the single index and the reflectance follow from the mean electronic permittivity. The principal indices are listed lowest first, and the birefringence is their spread.", "Tensors have x along a and y in the plane of a and b, and a Born tensor is that of the atom at its site's listed position, with a row for each direction of the field. An element's sites are numbered in the structure's order.", "The structure's stability wasn't tested in HSE06.", "The remaining notes are on the crystal's structure and ground state.", "The gap in r²SCAN is typically 20 to 30% too narrow, by our tests."], "values": {"electronic_permittivity": 4.83, "refractive_index": 2.2, "principal_refractive_indices": [2.177, 2.196, 2.223], "birefringence": 0.046, "reflectance_below_the_gap": 0.14, "electronic_polarisability_Å3_per_formula_unit": 16.3, "electronic_permittivity_tensor": [[4.81, 0, 0.03], [0, 4.94, 0], [0.03, 0, 4.75]], "born_charges_e": [{"site": "Ca1", "mean": 2.24, "tensor": [[2.15, 0.1, -0.1], [0.11, 2.22, 0.04], [-0.12, 0.05, 2.34]]}, {"site": "Ca2", "mean": 2.24, "tensor": [[2.41, 0.1, 0.01], [0.08, 2.33, -0.19], [0.06, -0.22, 1.99]]}, {"site": "Ca3", "mean": 2.27, "tensor": [[2.41, 0.07, 0.08], [-0.03, 2.08, -0.14], [0.06, -0.14, 2.31]]}, {"site": "Al1", "mean": 2.29, "tensor": [[2.02, 0.36, 0.18], [0.26, 2.39, -0.01], [0.15, 0.02, 2.47]]}, {"site": "Al2", "mean": 2.43, "tensor": [[2.48, 0.08, 0.05], [0.17, 2.51, 0.04], [0.06, 0.09, 2.3]]}, {"site": "N1", "mean": -2.87, "tensor": [[-3.04, -0.19, 0], [-0.35, -2.84, 0.15], [-0.01, 0.17, -2.73]]}, {"site": "N2", "mean": -2.85, "tensor": [[-2.57, 0.05, -0.14], [0.03, -2.65, -0.39], [-0.09, -0.33, -3.35]]}, {"site": "N3", "mean": -2.84, "tensor": [[-2.62, 0.34, 0.11], [0.46, -3.23, -0.19], [0.19, -0.24, -2.67]]}, {"site": "N4", "mean": -2.91, "tensor": [[-3.24, 0.1, -0.18], [0.16, -2.81, 0.01], [-0.3, 0.05, -2.67]]}]}, "structure": {"cell": {"a": 9.542, "b": 5.779, "c": 9.525, "beta": 111.7}, "sites": [["Ca", "4e", 0.0345, 0.1532, 0.1709], ["Ca", "4e", 0.3173, 0.6199, 0.8994], ["Ca", "4e", 0.4493, 0.0954, 0.8154], ["Al", "4e", 0.1192, 0.6107, 0.1086], ["Al", "4e", 0.2414, 0.1428, 0.9886], ["N", "4e", 0.1011, 0.1017, 0.4482], ["N", "4e", 0.1994, 0.011, 0.7981], ["N", "4e", 0.2032, 0.5983, 0.6056], ["N", "4e", 0.4384, 0.2383, 0.5632]], "relaxed_in": "r²SCAN", "starting_structure": "a measured one from the Crystallography Open Database"}, "ground_state": {"method": "r²SCAN", "program": "dft", "energy_above_hull_meV_per_atom": 0, "magnetic_order": "none"}, "run_times": {"this_property": ["HSE06 single point (36 atoms, 12 k-points): 29 s on 16 vCPUs (AMD EPYC).", "HSE06 DFPT permittivity and Born charges with their ground state (36 atoms, 12 k-points, further k-points of its own for the field's response): 96 s on 32 vCPUs (AMD EPYC).", "Together these used 59 vCPU-minutes."]}}